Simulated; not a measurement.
{"formula": "Li3Mn2(HP2O7)(P2O7)", "space_group": "P1", "property": "effective masses", "method": {"name": "r²SCAN+U without spin–orbit coupling or phonons, as the bare bands' conductivity masses, averaged over each edge's carriers at 300 K", "program": "The DFT code and BoltzTraP2 26.3.1"}, "notes": ["A carrier's mass is the harmonic mean over directions.", "The distance to the next band is the least at one k-point, among the states within 0.1 eV of the edge.", "The moments are held in their order, which a real crystal may have lost at 300 K. Another order, even of nearly the same energy, can halve or double a heavy mass.", "Values are capped at 50 mₑ. A heavier mass is only rough, and the interpolation's noise can make it far too light.", "These masses can depend strongly on the U, and with the same U two codes differed by a quarter in one of our tests. Real carriers in such a crystal may hop as small polarons, which are left out.", "The remaining notes are on the crystal's structure and ground state.", "In our tests on oxides of divalent Mn or Ni, the gap in r²SCAN with a U was mostly too narrow, by up to 1.8 eV.", "r²SCAN+U can choose the wrong magnetic order, or give one to a crystal that really has none."], "caution": "Some of these results are doubtful; see the notes after them.", "values": {"electron_mass_mₑ": 0.65, "electron_masses_by_direction_mₑ": {"at 13° from the normal to the ac plane": 0.59, "at 12° from a": 0.63, "at 6° from the normal to the ab plane": 0.75}, "electron_density_of_states_mass_mₑ": 0.64, "effective_density_of_conduction_states_at_300_K_per_cm3": 1.3e+19, "distance_to_the_next_conduction_band_of_its_spin_eV": 0.45, "hole_mass_mₑ": "over 50", "hole_masses_by_direction_mₑ": {"at 7° from the normal to the bc plane": 42, "at 4° from b": "over 50", "normal to the ab plane": "over 50"}, "hole_density_of_states_mass_mₑ": 15, "effective_density_of_valence_states_at_300_K_per_cm3": 1.4e+21, "distance_to_the_next_valence_band_of_its_spin_eV": 0.17}, "structure": {"cell": {"a": 5.009, "b": 4.99, "c": 12.594, "alpha": 85.15, "beta": 83.12, "gamma": 62.66}, "sites": [["Li", "1a", 0, 0, 0], ["Li", "1a", 0.2024, 0.2748, 0.4355], ["Li", "1a", 0.7897, 0.6952, 0.5747], ["Mn", "1a", 0.075, 0.9925, 0.7476], ["Mn", "1a", 0.9148, 0.975, 0.2633], ["H", "1a", 0.5125, 0.9625, 0.007], ["P", "1a", 0.3932, 0.3609, 0.8807], ["P", "1a", 0.4388, 0.3353, 0.6503], ["P", "1a", 0.5527, 0.6354, 0.3591], ["P", "1a", 0.5923, 0.6036, 0.1303], ["O", "1a", 0.2084, 0.337, 0.5826], ["O", "1a", 0.2262, 0.7004, 0.8825], ["O", "1a", 0.2405, 0.9033, 0.3746], ["O", "1a", 0.254, 0.732, 0.1444], ["O", "1a", 0.2853, 0.1986, 0.9686], ["O", "1a", 0.2995, 0.2776, 0.7699], ["O", "1a", 0.4466, 0.6358, 0.6531], ["O", "1a", 0.5457, 0.3346, 0.3565], ["O", "1a", 0.6899, 0.6915, 0.2382], ["O", "1a", 0.7013, 0.7642, 0.0397], ["O", "1a", 0.7331, 0.2345, 0.8663], ["O", "1a", 0.7516, 0.0676, 0.6345], ["O", "1a", 0.7639, 0.2658, 0.1272], ["O", "1a", 0.7849, 0.6365, 0.425]], "relaxed_in": "r²SCAN+U (U = 1.7 eV on Mn)", "starting_structure": "a calculated one from the Alexandria database"}, "ground_state": {"method": "r²SCAN+U", "program": "dft", "energy_above_hull_meV_per_atom": 36, "magnetic_order": "antiferromagnetic"}, "notes_on_the_results": {"notes": ["Holes: 42.1 mₑ at 7° from the normal to the bc plane, 96 at 4° from b and 8200 normal to the ab plane, with a harmonic mean of 88. Their density-of-states mass, with all bands and valleys, is 14.8 mₑ. At the edge's own wavevector, the next band of its spin lies 0.18 eV lower. Among the states within 0.1 eV of the edge, that vertical distance falls to about 0.17 eV.", "The magnetic cell is twice as large as the crystal's primitive cell. That folds the bands, so the next band can be the same one, brought from another wavevector."], "on_the_method": {"known_error": "We have no test on magnets or on bands as narrow as its holes', whose masses depend strongly on the functional and the U, and whose real carriers often hop as small polarons."}}, "run_times": {"this_property": ["r²SCAN+U single point with band energies, 5 runs (48 atoms, 96 k-points, spin-polarised): from 3.3 min (bands at 55 k-points) to 13 min (bands at 320 k-points) on 16 vCPUs, summing to 36 min.", "BoltzTraP2, band interpolation and Boltzmann transport (48 atoms, 8 bands, 435 irreducible k-points): 5 s on 4 vCPUs (AMD EPYC).", "Together these used 9.6 vCPU-hours."]}}